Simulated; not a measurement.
{"material": "W(110) on Mo-ended MoC(0001) (tungsten carbide structure)", "family": "metal films on conducting carbides and nitrides", "design": {"metal": "W(110)", "substrate": "MoC(0001):Mo"}, "interface": "W(110) on Mo-ended MoC(0001) (tungsten carbide structure)", "metal_structure": "bcc", "model": "A clean film on a clean face, at 0 K. It is strained to a common cell with at least six of its atoms to a layer, and never to a smaller one or a multiple of that, even where the two lattices match, so it usually meets the face at many different sites. The work of adhesion is the work to part them, or twice the metal's surface energy if that is less. The contact angle follows from it by the Young–Dupré equation.", "method": "r²SCAN+rVV10 with PAW at 450 eV, in the DFT code. The learned potential PET-MAD searched for the face's reconstruction and the film's placing, and DFT relaxed the lowest that it found, with the ceramic's lower half held and the film's outer layers rigid. There is no dipole correction. Each material's crystal and surface energy, and an insulator's band edges, were calculated once beforehand, and aren't among this design's timed runs.", "check_against_measurements": {"summary": "The work of adhesion was compared with published wetting, mostly read at second hand (Samsonov 1980, Xiao 1996, Nicholas 1998, Frage 2002, and others). Nearly all is of liquid drops, whose works were divided by 0.78, the median ratio of the liquids' measured tensions to the calculated surface energies. Only six pairs on these crystals were scored, too few for a verdict. Changes between Ag, Cu, Co and Ni on TiN were 0.89 J/m² off, against 1.68 for predicting none. The one change of substrate was 2.7 J/m² off, against a single doubtful angle for Co on ZrN, so the least change is supported only for a change of metal. On TiN and TiC, Ag, Cu, Co and Sn came out 0.5 to 1.2 J/m² too high. Pairs that reacted in the laboratory or were disputed were left out, though some are allowed here, such as Co on TiC. The angle was not scored, and the height is unchecked. Those six are all on the rock salt structure. Two that were found later, Cu on Mo₂C and Ag on Ti₂SnC, were missed by 0.1 and 0.2 J/m². The second was calculated to wet fully, so its value is just twice silver's surface energy. The other structures are unchecked, as are films of Sb, Bi and compounds.", "properties": {"work of adhesion": {"bar": "missed, with an error in a change of 1.30 J/m² where at most 0.45 was allowed, on 4 independent changes where 8 were needed", "least_change_taken_as_resolved": "1.5 J/m²"}}}, "warnings": ["This face's ending names its highest atoms, or an ionic crystal's highest cation, which needn't make up its whole outer plane."], "work_of_adhesion_J_per_m2": 6.19, "work_to_part_J_per_m2": 6.19, "work_to_part_before_sides_relax_J_per_m2": 6.39, "work_to_part_by_PET_MAD_J_per_m2": 5.93, "given_back_as_sides_relax_J_per_m2": {"film": 0.06, "ceramic": 0.14}, "contact_angle_degrees": 54, "metal_surface_energy_J_per_m2": 3.91, "ceramic_surface_energy_mean_of_both_faces_J_per_m2": 5.04, "first_layer_above_highest_ceramic_atom_angstrom": 2.33, "first_layer_to_nearest_ceramic_atom": {"W–Mo": {"least_angstrom": 2.69, "mean_angstrom": 2.74, "film_atoms": 14, "film_atoms_near_the_least": 14, "near_means_within_angstrom": 0.35}, "W–C": {"least_angstrom": 3.74, "mean_angstrom": 3.82, "film_atoms": 14, "film_atoms_near_the_least": 14, "near_means_within_angstrom": 0.35}}, "in_the_top_angstrom_of_a_cell_of_the_bare_face": "1 Mo", "area_angstrom2": 95.1, "film_principal_strains": [-0.0052, -0.034], "angle_as_laid_between_film_shortest_in_plane_bond_and_face_shortest_repeat_degrees": 0.0, "k_mesh": [4, 2, 1], "crystals": ["MoC is indexed in P-6m2, with a = 2.906 Å, c = 2.815 Å, as DFT relaxed it. It started from the Materials Project's entry mp-2305, which PET-MAD relaxed first."], "structure_relaxed_by_PET_MAD": {"cell_angstrom": [[5.812, 5.033, 0.0], [-10.171, 7.55, 0.0], [0.0, 0.0, 26.857]], "elements": ["Mo", "Mo", "Mo", "Mo", "Mo", "Mo", "Mo", "Mo", "Mo", "Mo", "Mo", "Mo", "Mo", "C", "C", "C", "C", "C", "C", "C", "C", "C", "C", "C", "C", "C", "Mo", "Mo", "Mo", "Mo", "Mo", "Mo", "Mo", "Mo", "Mo", "Mo", "Mo", "Mo", "Mo", "C", "C", "C", "C", "C", "C", "C", "C", "C", "C", "C", "C", "C", "Mo", "Mo", "Mo", "Mo", "Mo", "Mo", "Mo", "Mo", "Mo", "Mo", "Mo", "Mo", "Mo", "C", "C", "C", "C", "C", "C", "C", "C", "C", "C", "C", "C", "C", "W", "W", "W", "W", "W", "W", "W", "W", "W", "W", "W", "W", "W", "W", "W", "W", "W", "W", "W", "W", "W", "W", "W", "W", "W", "W", "W", "W", "W", "W", "W", "W", "W", "W", "W", "W", "W", "W", "W", "W", "W", "W", "W", "W", "W", "W", "W", "W", "W", "W", "W", "W", "W", "W", "W", "W"], "positions_angstrom": [[-7.317, 7.469, 12.201], [-5.81, 10.039, 12.198], [-5.872, 4.948, 12.233], [-4.445, 7.452, 12.227], [-2.991, 9.966, 12.209], [-2.892, 5.014, 12.232], [-1.479, 7.494, 12.234], [-1.359, 2.567, 12.208], [0.081, 5.069, 12.217], [1.505, 7.564, 12.226], [-10.124, 7.57, 12.191], [1.528, 2.563, 12.19], [2.996, 5.089, 12.196], [-7.315, 5.821, 10.854], [-5.86, 8.363, 10.857], [-0.002, 8.362, 10.85], [-4.382, 5.831, 10.854], [-2.947, 8.334, 10.853], [-2.872, 3.367, 10.844], [-1.436, 5.864, 10.847], [4.398, 5.922, 10.827], [0.046, 3.396, 10.83], [1.497, 5.901, 10.838], [-4.387, 10.913, 10.847], [-8.716, 8.424, 10.838], [2.931, 3.405, 10.832], [-7.276, 7.542, 9.413], [-5.818, 10.066, 9.409], [-5.823, 5.022, 9.421], [-4.374, 7.536, 9.42], [-2.92, 10.054, 9.415], [-2.905, 5.034, 9.421], [-1.458, 7.543, 9.422], [-1.442, 2.533, 9.409], [0.01, 5.046, 9.414], [1.46, 7.557, 9.418], [-0.0, 0.007, 9.404], [1.459, 2.53, 9.402], [2.916, 5.05, 9.404], [-7.265, 5.872, 8.069], [-5.812, 8.389, 8.069], [-0.0, 8.389, 8.069], [-4.359, 5.872, 8.069], [-2.906, 8.389, 8.069], [-2.906, 3.356, 8.069], [-1.453, 5.872, 8.069], [4.359, 5.872, 8.069], [-0.0, 3.356, 8.069], [1.453, 5.872, 8.069], [-4.359, 10.905, 8.069], [-8.718, 8.389, 8.069], [2.906, 3.356, 8.069], [-7.265, 7.551, 6.581], [-5.812, 10.068, 6.581], [-5.812, 5.034, 6.581], [-4.359, 7.551, 6.581], [-2.906, 10.068, 6.581], [-2.906, 5.034, 6.581], [-1.453, 7.551, 6.581], [-1.453, 2.518, 6.581], [0.0, 5.034, 6.581], [1.453, 7.551, 6.581], [0.0, 0.001, 6.581], [1.453, 2.518, 6.581], [2.906, 5.034, 6.581], [-7.264, 5.873, 5.5], [-5.811, 8.39, 5.5], [0.001, 8.39, 5.5], [-4.358, 5.873, 5.5], [-2.905, 8.39, 5.5], [-2.905, 3.357, 5.5], [-1.452, 5.873, 5.5], [4.36, 5.873, 5.5], [0.001, 3.357, 5.5], [1.454, 5.873, 5.5], [-4.358, 10.907, 5.5], [-8.717, 8.39, 5.5], [2.907, 3.357, 5.5], [6.165, 8.324, 14.583], [4.818, 5.984, 14.581], [9.298, 8.685, 14.571], [4.457, 10.33, 14.556], [3.084, 7.978, 14.565], [7.526, 10.666, 14.575], [2.77, 12.36, 14.554], [1.398, 10.007, 14.55], [0.02, 7.654, 14.55], [1.016, 14.324, 14.62], [-0.321, 12.002, 14.602], [-1.677, 9.675, 14.568], [7.991, 6.372, 14.571], [-3.485, 11.612, 14.598], [7.783, 8.537, 16.857], [6.437, 6.206, 16.865], [5.094, 3.877, 16.87], [6.022, 10.52, 16.847], [4.669, 8.179, 16.85], [3.319, 5.84, 16.853], [4.276, 12.509, 16.845], [2.92, 10.169, 16.845], [1.564, 7.828, 16.845], [2.517, 14.489, 16.855], [1.168, 12.15, 16.854], [-0.184, 9.813, 16.848], [-0.607, 14.129, 16.866], [-1.95, 11.794, 16.857], [6.238, 8.371, 19.122], [4.889, 6.034, 19.122], [9.352, 8.731, 19.122], [4.474, 10.348, 19.122], [3.125, 8.012, 19.122], [7.587, 10.708, 19.122], [2.71, 12.326, 19.122], [1.36, 9.989, 19.122], [0.011, 7.652, 19.122], [0.945, 14.303, 19.122], [-0.404, 11.966, 19.122], [-1.753, 9.629, 19.122], [8.002, 6.394, 19.122], [-3.518, 11.607, 19.122], [7.795, 8.551, 21.357], [6.446, 6.214, 21.357], [5.097, 3.877, 21.357], [6.031, 10.528, 21.357], [4.681, 8.191, 21.357], [3.332, 5.854, 21.357], [4.266, 12.506, 21.357], [2.917, 10.169, 21.357], [1.568, 7.832, 21.357], [2.502, 14.483, 21.357], [1.153, 12.146, 21.357], [-0.196, 9.809, 21.357], [-0.612, 14.123, 21.357], [-1.961, 11.786, 21.357]]}, "structure_relaxed_by_DFT": {"cell_angstrom": [[5.812, 5.033, 0.0], [-10.171, 7.55, 0.0], [0.0, 0.0, 26.857]], "elements": ["Mo", "Mo", "Mo", "Mo", "Mo", "Mo", "Mo", "Mo", "Mo", "Mo", "Mo", "Mo", "Mo", "C", "C", "C", "C", "C", "C", "C", "C", "C", "C", "C", "C", "C", "Mo", "Mo", "Mo", "Mo", "Mo", "Mo", "Mo", "Mo", "Mo", "Mo", "Mo", "Mo", "Mo", "C", "C", "C", "C", "C", "C", "C", "C", "C", "C", "C", "C", "C", "Mo", "Mo", "Mo", "Mo", "Mo", "Mo", "Mo", "Mo", "Mo", "Mo", "Mo", "Mo", "Mo", "C", "C", "C", "C", "C", "C", "C", "C", "C", "C", "C", "C", "C", "W", "W", "W", "W", "W", "W", "W", "W", "W", "W", "W", "W", "W", "W", "W", "W", "W", "W", "W", "W", "W", "W", "W", "W", "W", "W", "W", "W", "W", "W", "W", "W", "W", "W", "W", "W", "W", "W", "W", "W", "W", "W", "W", "W", "W", "W", "W", "W", "W", "W", "W", "W", "W", "W", "W", "W"], "positions_angstrom": [[-7.37, 7.433, 12.252], [-5.853, 10.004, 12.241], [-5.888, 4.927, 12.271], [-4.469, 7.411, 12.276], [-3.032, 9.926, 12.269], [-2.89, 5.034, 12.258], [-1.483, 7.495, 12.263], [-1.346, 2.607, 12.248], [0.094, 5.107, 12.256], [1.514, 7.595, 12.258], [-10.136, 7.563, 12.23], [1.535, 2.583, 12.222], [3.009, 5.124, 12.234], [-7.335, 5.793, 10.91], [-5.88, 8.334, 10.913], [-0.009, 8.344, 10.882], [-4.395, 5.806, 10.889], [-2.963, 8.311, 10.902], [-2.863, 3.367, 10.878], [-1.434, 5.854, 10.88], [4.408, 5.942, 10.869], [0.058, 3.413, 10.87], [1.51, 5.91, 10.874], [-4.402, 10.9, 10.897], [-8.722, 8.427, 10.874], [2.936, 3.421, 10.868], [-7.279, 7.535, 9.434], [-5.816, 10.063, 9.431], [-5.829, 5.013, 9.438], [-4.381, 7.526, 9.441], [-2.928, 10.044, 9.439], [-2.905, 5.031, 9.435], [-1.461, 7.538, 9.437], [-1.435, 2.535, 9.43], [0.015, 5.047, 9.432], [1.462, 7.557, 9.434], [0.005, 0.007, 9.428], [1.466, 2.531, 9.425], [2.924, 5.052, 9.427], [-7.265, 5.872, 8.069], [-5.812, 8.389, 8.069], [0.0, 8.389, 8.069], [-4.359, 5.872, 8.069], [-2.906, 8.389, 8.069], [-2.906, 3.356, 8.069], [-1.453, 5.872, 8.069], [4.359, 5.872, 8.069], [0.0, 3.356, 8.069], [1.453, 5.872, 8.069], [-4.359, 10.905, 8.069], [-8.718, 8.389, 8.069], [2.906, 3.356, 8.069], [-7.265, 7.551, 6.581], [-5.812, 10.068, 6.581], [-5.812, 5.034, 6.581], [-4.359, 7.551, 6.581], [-2.906, 10.068, 6.581], [-2.906, 5.034, 6.581], [-1.453, 7.551, 6.581], [-1.453, 2.518, 6.581], [0.0, 5.034, 6.581], [1.453, 7.551, 6.581], [0.0, 0.001, 6.581], [1.453, 2.518, 6.581], [2.906, 5.034, 6.581], [-7.264, 5.873, 5.5], [-5.811, 8.39, 5.5], [0.001, 8.39, 5.5], [-4.358, 5.873, 5.5], [-2.905, 8.39, 5.5], [-2.905, 3.357, 5.5], [-1.452, 5.873, 5.5], [4.36, 5.873, 5.5], [0.001, 3.357, 5.5], [1.454, 5.873, 5.5], [-4.358, 10.907, 5.5], [-8.717, 8.39, 5.5], [2.907, 3.357, 5.5], [6.174, 8.311, 14.635], [4.833, 5.987, 14.638], [9.312, 8.697, 14.611], [4.444, 10.304, 14.576], [3.074, 7.952, 14.593], [7.524, 10.643, 14.616], [2.758, 12.358, 14.576], [1.383, 9.996, 14.57], [0.007, 7.633, 14.57], [0.994, 14.332, 14.647], [-0.337, 12.015, 14.618], [-1.689, 9.679, 14.59], [7.981, 6.376, 14.607], [-3.507, 11.612, 14.639], [7.78, 8.536, 16.878], [6.437, 6.203, 16.893], [5.094, 3.871, 16.897], [6.013, 10.52, 16.86], [4.66, 8.18, 16.867], [3.312, 5.84, 16.872], [4.276, 12.507, 16.845], [2.918, 10.168, 16.844], [1.558, 7.827, 16.851], [2.523, 14.483, 16.871], [1.174, 12.147, 16.863], [-0.179, 9.812, 16.852], [-0.606, 14.122, 16.885], [-1.946, 11.787, 16.875], [6.237, 8.368, 19.146], [4.887, 6.031, 19.146], [9.35, 8.728, 19.146], [4.472, 10.345, 19.146], [3.123, 8.008, 19.146], [7.586, 10.705, 19.146], [2.708, 12.323, 19.146], [1.359, 9.986, 19.146], [0.01, 7.649, 19.146], [0.944, 14.3, 19.146], [-0.406, 11.963, 19.146], [-1.755, 9.626, 19.146], [8.001, 6.391, 19.146], [-3.519, 11.604, 19.146], [7.793, 8.548, 21.381], [6.444, 6.211, 21.381], [5.095, 3.874, 21.381], [6.029, 10.525, 21.381], [4.68, 8.188, 21.381], [3.331, 5.851, 21.381], [4.265, 12.502, 21.381], [2.916, 10.166, 21.381], [1.566, 7.829, 21.381], [2.5, 14.48, 21.381], [1.151, 12.143, 21.381], [-0.198, 9.806, 21.381], [-0.613, 14.12, 21.381], [-1.962, 11.783, 21.381]]}, "run_times": ["search of a film's placings with PET-MAD (134 atoms): 58 s on 16 vCPUs (AMD EPYC).", "r²SCAN+rVV10 relaxation of a slab, 5 runs (56 to 134 atoms): 33 to 705 s each on 16 vCPUs (AMD EPYC, Intel Xeon)."]}